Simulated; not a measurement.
{"formula": "CoNiSi4", "space_group": "R-3m", "property": "shifts of the vibrations at Γ with pressure", "method": {"name": "harmonic modes at Γ, from force constants by perturbation theory in r²SCAN, in cells with 2% less and more volume, with the shape and atoms relaxed", "program": "The DFT code, with our own scripts for the modes and their slopes", "known_error": "In our only test on a metal, Sb, the slope was nearly twice the measured one, while in 14 insulators without moments, half of 62 measured slopes, all under 10 cm⁻¹ per GPa, were met within 0.4."}, "notes": ["A Grüneisen parameter is −d ln ν/d ln V, and a slope is that times the frequency over the bulk modulus, both at zero pressure and 0 K.", "In our tests, two codes' Grüneisen parameters differed by up to 0.15 for lines above 170 cm⁻¹, and mostly by up to 0.4 for those from 90 to 150, and none under 90 was compared. For a line near 90 cm⁻¹ that pressure softens fast, they were −5.9 and −4.4.", "In our tests on 20 non-magnetic metals in r²SCAN, 1.5 times the k-points along each axis changed the highest line's Grüneisen parameter by 3% or less in 18, and by 10 and 14% in the other two.", "The k-points can move a metal's low modes far: in our tests a denser mesh raised one by half in one metal, and made a large imaginary one real in another."], "caution": "Some of these results are doubtful; see the notes after them.", "structure": {"cell": {"a": 3.772, "c": 18.473}, "sites": [["Co", "3a", 0, 0, 0], ["Ni", "3b", 0, 0, 0.5], ["Si", "6c", 0, 0, 0.1232], ["Si", "6c", 0, 0, 0.373]], "relaxed_in": "r²SCAN", "starting_structure": "a calculated one from the Materials Project"}, "values": {"highest_mode_slope_cm-1_per_GPa": 3.1, "highest_mode_gruneisen_parameter": 1.47, "least_gruneisen_parameter_of_modes_from_50_cm-1": 1.47, "modes": [{"frequency_cm-1": 123, "symmetry": "Eu", "allowed_in": "infrared", "gruneisen_parameter": 1.5, "slope_cm-1_per_GPa": 1.0, "kinetic_energy_and_motion": "Ni 35%, Si 34%, Co 32%"}, {"frequency_cm-1": 302, "symmetry": "A2u", "allowed_in": "infrared", "gruneisen_parameter": 1.8, "slope_cm-1_per_GPa": 2.9, "kinetic_energy_and_motion": "Ni 73%, Co 17%; stretches Ni–Si"}, {"frequency_cm-1": 316, "symmetry": "Eg", "allowed_in": "Raman", "gruneisen_parameter": 1.87, "slope_cm-1_per_GPa": 3.1, "kinetic_energy_and_motion": "Si 100%; stretches Ni–Si"}, {"frequency_cm-1": 341, "symmetry": "Eu", "allowed_in": "infrared", "gruneisen_parameter": 1.94, "slope_cm-1_per_GPa": 3.5, "kinetic_energy_and_motion": "Si 54%, Ni 35%; stretches Ni–Si"}, {"frequency_cm-1": 350, "symmetry": "A2u", "allowed_in": "infrared", "gruneisen_parameter": 1.6, "slope_cm-1_per_GPa": 3.0, "kinetic_energy_and_motion": "Si 60%, Co 38%"}, {"frequency_cm-1": 351, "symmetry": "A1g", "allowed_in": "Raman", "gruneisen_parameter": 1.84, "slope_cm-1_per_GPa": 3.4, "kinetic_energy_and_motion": "Si 100%"}, {"frequency_cm-1": 355, "symmetry": "Eg", "allowed_in": "Raman", "gruneisen_parameter": 1.81, "slope_cm-1_per_GPa": 3.4, "kinetic_energy_and_motion": "Si 100%; stretches Co–Si"}, {"frequency_cm-1": 368, "symmetry": "A2u", "allowed_in": "infrared", "gruneisen_parameter": 1.81, "slope_cm-1_per_GPa": 3.5, "kinetic_energy_and_motion": "Si 81%, Co 19%; stretches Co–Si"}, {"frequency_cm-1": 378, "symmetry": "Eu", "allowed_in": "infrared", "gruneisen_parameter": 1.85, "slope_cm-1_per_GPa": 3.7, "kinetic_energy_and_motion": "Si 64%, Co 31%; stretches Co–Si"}, {"frequency_cm-1": 396, "symmetry": "A1g", "allowed_in": "Raman", "gruneisen_parameter": 1.47, "slope_cm-1_per_GPa": 3.1, "kinetic_energy_and_motion": "Si 100%"}], "bulk_modulus_GPa": 189, "percent_change_of_axes_for_1_percent_of_volume": {"a": 0.33, "c": 0.34}}, "ground_state": {"method": "r²SCAN", "program": "dft", "energy_above_hull_meV_per_atom": 0, "magnetic_order": "none"}, "notes_on_the_results": {"notes": ["If it's really a metal, free electrons largely hide the infrared lines.", "A separate calculation of its harmonic spectrum, by frozen waves, found no imaginary mode at its own wavevectors."]}, "run_times": {"this_property": ["r²SCAN relaxation in a fixed cell, 3 runs (6 atoms, 1,323 k-points): from 7 s (1 step) to 19 s (4 steps) on 4 vCPUs (Intel Xeon), summing to 41 s.", "r²SCAN relaxation in a fixed cell, 2 runs (6 atoms, 1,323 k-points, 1 step): 5 to 7 s each on 16 vCPUs (AMD EPYC).", "r²SCAN DFPT Γ-point phonons with their ground state, 3 runs (6 atoms, 1,323 k-points): 2.3 to 2.4 min each on 16 vCPUs (AMD EPYC), summing to 7.0 min.", "Together these used 2.0 vCPU-hours."]}}